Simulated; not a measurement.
{"formula": "Ba3AsN", "space_group": "C2/m", "property": "Seebeck coefficient against doping and temperature", "of": {"carriers": "holes"}, "method": {"name": "Boltzmann equation at a constant relaxation time, on r²SCAN's bands with spin–orbit coupling and without rVV10", "program": "The DFT code and BoltzTraP2 26.3.1", "known_error": "In our only tests with gaps over 1 eV in r²SCAN, on three oxides and TiCoSb, whose gaps reach 2.2 eV, it fell short of all 14 measured coefficients, typically by a third."}, "notes": ["Each mass is that of one parabolic band with as many holes and the same conductivity or Seebeck coefficient.", "The values without an axis are for grains of all orientations side by side. In so low a symmetry the axes are the conductivity's principal ones, which are found anew at each doping and temperature.", "While one sign of carrier conducts, the coefficient depends on how the relaxation time changes with energy, and not on its length. The second set of values has scattering in proportion to the density of states, which in doped crystals missed measurements by more, nearly always falling short, and sometimes had the wrong sign.", "Doping only moves the Fermi level in the static crystal's bands, which is crude at 10²¹ per cm³. Phonon drag and polarons are left out, and whether the crystal can be so doped or so heated isn't calculated.", "The remaining notes are on the crystal's structure and ground state.", "The gap in r²SCAN+rVV10 is typically 20 to 30% too narrow, by our tests."], "structure": {"cell": {"a": 12.582, "b": 7.268, "c": 6.623, "beta": 95.31}, "sites": [["Ba", "4i", 0.165, 0, 0.302], ["Ba", "8j", 0.0825, 0.2468, 0.7767], ["As", "4i", 0.335, 0, 0.7542], ["N", "2a", 0, 0, 0], ["N", "2c", 0, 0, 0.5]], "relaxed_in": "r²SCAN+rVV10", "starting_structure": "a calculated one from the Alexandria database"}, "values": {"net_doping_per_cm3": [1e+18, 1e+19, 1e+20, 1e+21], "seebeck_coefficient_microvolt_per_K": {"300 K": [367, 183, 64, 62], "600 K": [484, 293, 144, 99], "900 K": [590, 399, 229, 132]}, "seebeck_coefficient_with_scattering_by_density_of_states_microvolt_per_K": {"300 K": [306, 124, 10, -53], "600 K": [401, 208, 46, -51], "900 K": [480, 285, 104, -26]}, "seebeck_coefficient_by_axis_microvolt_per_K": {"best conducting": {"300 K": [369, 185, 64, 56], "600 K": [482, 290, 137, 83], "900 K": [579, 386, 213, 112]}, "second": {"300 K": [363, 178, 70, 71], "600 K": [496, 305, 163, 120], "900 K": [614, 427, 259, 159]}, "third": {"300 K": [368, 185, 57, 67], "600 K": [478, 286, 140, 107], "900 K": [590, 401, 234, 140]}}, "conductivity_over_relaxation_time_1e18_per_ohm_m_s": {"300 K": [0.072, 0.68, 4.8, 21], "600 K": [0.053, 0.52, 4.0, 18], "900 K": [0.034, 0.33, 2.8, 16]}, "conductivity_over_relaxation_time_by_axis_1e18_per_ohm_m_s": {"best conducting": {"300 K": [0.12, 1.1, 8.1, 33], "600 K": [0.089, 0.86, 6.6, 28], "900 K": [0.055, 0.54, 4.5, 22]}, "second": {"300 K": [0.05, 0.47, 3.2, 19], "600 K": [0.036, 0.34, 2.8, 17], "900 K": [0.025, 0.24, 2.1, 14]}, "third": {"300 K": [0.046, 0.43, 3.0, 12], "600 K": [0.035, 0.34, 2.5, 11], "900 K": [0.022, 0.22, 1.8, 10]}}, "undoped_seebeck_coefficient_microvolt_per_K": {"600 K": 13, "900 K": -102}, "undoped_seebeck_coefficient_with_scattering_by_density_of_states_microvolt_per_K": {"600 K": 490, "900 K": 276}, "undoped_seebeck_coefficient_by_axis_microvolt_per_K": {"best conducting": {"600 K": 529, "900 K": -381}, "second": {"600 K": -503, "900 K": 182}, "third": {"600 K": -5, "900 K": -108}}, "undoped_conductivity_over_relaxation_time_1e18_per_ohm_m_s": {"600 K": 3.3e-05, "900 K": 0.0031}, "undoped_conductivity_over_relaxation_time_by_axis_1e18_per_ohm_m_s": {"best conducting": {"600 K": 3.8e-05, "900 K": 0.0035}, "second": {"600 K": 3.7e-05, "900 K": 0.0035}, "third": {"600 K": 2.3e-05, "900 K": 0.0022}}, "undoped_carriers_of_each_sign_per_cm3": {"600 K": 320000000000000.0, "900 K": 4.2e+16}, "fermi_level_below_the_valence_band_top_eV": {"300 K": [-0.04, 0.03, 0.16, 0.36], "600 K": [-0.16, -0.03, 0.12, 0.32], "900 K": [-0.33, -0.15, 0.05, 0.28]}, "conductivity_mass_in_electron_masses": {"300 K": [0.39, 0.42, 0.59, 1.3], "600 K": [0.53, 0.55, 0.71, 1.5], "900 K": [0.83, 0.85, 1.0, 1.8]}, "seebeck_mass_in_electron_masses": {"300 K": [0.37, 0.39, 0.47, 2.1], "600 K": [0.47, 0.48, 0.62, 1.8], "900 K": [0.73, 0.74, 0.88, 1.7]}, "highest_power_factor_over_relaxation_time_1e10_W_per_m_K2_s": {"300 K": 8.4, "600 K": 18, "900 K": 27}, "doping_at_that_power_factor_per_cm3": {"300 K": 1e+21, "600 K": 1e+21, "900 K": 1e+21}, "seebeck_coefficient_at_that_power_factor_microvolt_per_K": {"300 K": 62, "600 K": 99, "900 K": 132}, "with_a_coefficient_of_at_least_100_microvolt_per_K": {"highest_power_factor_over_relaxation_time_1e10_W_per_m_K2_s": {"300 K": 2.4, "600 K": 18}, "doping_at_that_power_factor_per_cm3": {"300 K": 2e+19, "600 K": 9e+20}, "seebeck_coefficient_at_that_power_factor_microvolt_per_K": {"300 K": 137, "600 K": 100}}, "gap_of_these_bands_eV": 1.19}, "ground_state": {"method": "r²SCAN+rVV10", "program": "dft", "energy_above_hull_meV_per_atom": 0, "magnetic_order": "none"}, "notes_on_the_results": {"notes": ["The bands have a gap of 1.19 eV, against a gap of 1.22 eV without spin–orbit coupling.", "Within 0.3 eV of their top, the valence bands have maxima at Γ (one valley) and at Γ (one valley, 0.25 eV lower).", "The sums count the calculated bands' states within 1.2 eV of the band edges, with BoltzTraP2's limit on the Fermi function's argument (fd._FD_XMAX) set to 60. For the second set, our script finds the mean squared velocity at each energy in bins of 0.005 meV, on up to eight randomly shifted k-meshes.", "BoltzTraP2 interpolated the bands from 169 k-points that symmetry leaves distinct, and misses further points near the edges by about 2 meV. As a check, the sums were repeated with those further points in the interpolation, with other random shifts. That changes the given tables of Seebeck coefficients and conductivities by 1% or less, with a coefficient's size taken as at least 86 μV/K and at most 500.", "The undoped values hang on the gap, and the coefficient above all on the assumption that electrons and holes have the same relaxation time. At 900 K the two sets disagree even in its sign, so the bands alone don't settle it. At 600 and 900 K they hold only for a perfect crystal, since a real one's defects can outnumber so few carriers. At 300 K so few carriers cross the gap that they aren't given.", "The highest power factor is sought among the dopings of 10¹⁷ to 10²¹ per cm³ that give the coefficient the carriers' own sign, and leave the Fermi level within 0.5 eV of the gap. At 300, 600 and 900 K it is still rising at one of those limits. At 300 and 600 K its coefficient is under 100 μV/K in size, so the carriers' own conduction of heat would leave a poor thermoelectric."]}, "run_times": {"this_property": ["r²SCAN single point, 2 runs (10 atoms): 8 s (36 k-points) and 16 s (135 k-points) on 4 vCPUs (AMD EPYC).", "r²SCAN single point with band energies (10 atoms, 36 k-points, bands at 77 k-points): 10 s on 16 vCPUs (AMD EPYC).", "r²SCAN single point with band energies (10 atoms, 36 k-points, bands at 5 k-points): 8 s on 4 vCPUs (AMD EPYC).", "r²SCAN+SOC single point with band energies, 3 runs (10 atoms, 36 k-points): from 21 s (bands at 40 k-points) to 36 s (bands at 81 k-points) on 16 vCPUs (AMD EPYC), summing to 87 s.", "BoltzTraP2, band interpolation and Boltzmann transport, 2 runs (10 atoms, 14 bands): 13 s (189 irreducible k-points) and 14 s (169 irreducible k-points) on 4 vCPUs (AMD EPYC).", "BoltzTraP2, band interpolation and search for valleys (10 atoms, 14 bands, 169 irreducible k-points): 3 s on 4 vCPUs (AMD EPYC).", "Together these used 30 vCPU-minutes."]}}